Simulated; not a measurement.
{"formula": "MgCdSi2P4", "space_group": "I-4", "property": "phonon spectrum", "method": {"name": "harmonic phonons by finite displacements in r²SCAN", "program": "The DFT code for the forces and phonopy 4.13 for the interpolation, with our own scripts for the force constants and sums", "known_error": "In our tests of r²SCAN on insulators without moments, the highest optical frequency at Γ, without any longitudinal shift, was typically 1.3% from the measured one (91 crystals) and the entropy at 298 K 1.2% (62), with nine in ten within about 6 and 4%, but one soft polar mode was 30% too low."}, "notes": ["The force constants are from frozen waves at 4 distinct wavevectors, on a superlattice that is at least 11 Å across.", "The LO–TO splitting is from Born charges and ε∞ found by perturbation theory with r²SCAN.", "The optical frequencies at Γ are without the shift of the longitudinal modes.", "The sums over the modes are given whether or not the crystal survives to each temperature, and leave out anharmonicity and thermal expansion.", "An instability between the calculated wavevectors could be missed, as could a weak one to a uniform strain.", "The Debye temperature is that of a Debye spectrum with the same mean frequency, and can lie far from the usual one, which rests on the sound waves.", "The dispersion's lines are in the reciprocal axes of the conventional cell, and run from Γ up to the wave that doubles the primitive cell. A point with * is interpolated, which is least sure for the lowest branches, and can make a real mode imaginary. At ζ = 0 the longitudinal modes have their shift for that direction.", "Wavevectors q are in the reciprocal axes of the conventional cell.", "The remaining notes are on the crystal's structure and ground state.", "The gap in r²SCAN is typically 20 to 30% too narrow, by our tests."], "structure": {"cell": {"a": 5.702, "c": 10.355}, "sites": [["Mg", "2a", 0, 0, 0], ["Cd", "2c", 0, 0.5, 0.25], ["Si", "2b", 0, 0, 0.5], ["Si", "2d", 0, 0.5, 0.75], ["P", "8g", 0.2056, 0.253, 0.6231]], "relaxed_in": "r²SCAN", "starting_structure": "a calculated one from the Open Quantum Materials Database"}, "values": {"has_imaginary_modes": false, "highest_frequency_cm-1": 512, "optical_frequencies_at_gamma_cm-1": [92, 92, 101, 172, 189, 189, 258, 258, 288, 301, 324, 337, 337, 357, 381, 444, 453, 453, 476, 480, 480], "highest_longitudinal_frequency_at_gamma_cm-1": 512, "frequencies_at_zone_boundary_cm-1": {"q = (1/2, 0, 1/2)": [65, 79, 84, 102, 136, 152, 173, 187, 208, 216, 245, 255, 296, 310, 314, 353, 367, 387, 442, 460, 469, 476, 492, 494], "q = (0, 0, 1)": [66, 66, 74, 118, 118, 136, 153, 153, 204, 219, 258, 258, 290, 338, 346, 346, 362, 369, 471, 471, 479, 483, 484, 484], "q = (1/2, 1/2, 0)": [66, 66, 69, 103, 112, 127, 153, 179, 218, 242, 256, 282, 294, 328, 329, 342, 372, 374, 455, 463, 471, 475, 480, 485]}, "dispersion_cm-1": {"(ζ, 0, 0)": {"ζ = 0": [0, 0, 0, 92, 93, 101, 172, 189, 191, 258, 262, 288, 301, 324, 337, 344, 357, 381, 443, 453, 454, 476, 480, 512], "ζ = 1/4*": [50, 52, 74, 97, 111, 114, 164, 187, 192, 242, 254, 283, 303, 318, 321, 352, 362, 381, 444, 454, 459, 472, 485, 508], "ζ = 1/2*": [65, 78, 81, 113, 137, 152, 164, 185, 195, 226, 245, 264, 292, 310, 314, 348, 370, 388, 448, 455, 470, 475, 486, 499], "ζ = 3/4*": [69, 74, 76, 121, 127, 144, 156, 164, 216, 226, 251, 254, 291, 316, 325, 346, 373, 383, 464, 467, 475, 478, 482, 490], "ζ = 1": [66, 66, 74, 118, 118, 136, 153, 153, 204, 219, 258, 258, 290, 338, 346, 346, 362, 369, 471, 471, 479, 483, 484, 484]}, "(ζ, ζ, 0)": {"ζ = 0": [0, 0, 0, 92, 93, 101, 172, 189, 191, 258, 262, 288, 301, 324, 337, 344, 357, 381, 443, 453, 454, 476, 480, 512], "ζ = 1/8*": [36, 41, 60, 93, 100, 108, 166, 190, 191, 249, 257, 286, 304, 319, 336, 340, 364, 380, 443, 455, 456, 475, 481, 509], "ζ = 1/4*": [60, 66, 83, 96, 116, 135, 160, 177, 190, 236, 254, 281, 307, 313, 333, 342, 367, 379, 446, 457, 462, 474, 483, 501], "ζ = 3/8*": [66, 70, 77, 103, 124, 133, 147, 181, 201, 240, 254, 282, 299, 315, 335, 344, 367, 377, 452, 460, 466, 476, 484, 489], "ζ = 1/2": [66, 66, 69, 103, 112, 127, 153, 179, 218, 242, 256, 282, 294, 328, 329, 342, 372, 374, 455, 463, 471, 475, 480, 485]}, "(0, 0, ζ)": {"ζ = 0": [0, 0, 0, 92, 92, 102, 172, 189, 189, 258, 258, 288, 311, 324, 337, 337, 367, 381, 444, 453, 453, 480, 480, 501], "ζ = 1/4*": [27, 27, 45, 93, 93, 104, 168, 185, 185, 259, 259, 288, 305, 328, 339, 339, 356, 386, 449, 455, 455, 480, 480, 500], "ζ = 1/2*": [51, 51, 70, 98, 98, 123, 159, 174, 174, 259, 259, 282, 292, 337, 342, 342, 344, 386, 459, 462, 462, 481, 481, 496], "ζ = 3/4*": [63, 63, 74, 109, 109, 139, 161, 161, 170, 251, 259, 259, 291, 339, 345, 345, 350, 378, 469, 469, 471, 483, 483, 490], "ζ = 1": [66, 66, 74, 118, 118, 136, 153, 153, 204, 219, 258, 258, 290, 338, 346, 346, 362, 369, 471, 471, 479, 483, 484, 484]}}, "density_of_states": {"bin_width_cm-1": 40, "percent_of_modes": [0, 11, 8, 8, 8, 5, 9, 10, 8, 8, 0, 17, 8]}, "mean_frequency_cm-1": 281, "mean_frequency_by_element_cm-1": {"Mg": 248, "Cd": 100, "Si": 351, "P": 299}, "debye_temperature_of_the_mean_frequency_K": 539, "widest_gap_cm-1": 51, "branch_groups": [{"branches": 3, "range_cm-1": [0, 84], "kinetic_energy_percent": {"Cd": 76, "P": 17}}, {"branches": 15, "range_cm-1": [92, 391], "kinetic_energy_percent": {"P": 59, "Mg": 19, "Si": 17}}, {"branches": 6, "range_cm-1": [442, 512], "kinetic_energy_percent": {"Si": 56, "P": 44}}], "zero_point_energy_meV_per_atom": 52.2, "vibrational_free_energy_meV_per_atom": {"50 K": 52, "100 K": 50, "200 K": 38, "298 K": 17, "600 K": -85, "1000 K": -278}, "vibrational_entropy_J_per_K_mol_atoms": {"50 K": 2.1, "100 K": 6.8, "200 K": 16.3, "298 K": 24.0, "600 K": 39.8, "1000 K": 52.2}, "isochoric_heat_capacity_J_per_K_mol_atoms": {"50 K": 4.2, "100 K": 9.8, "200 K": 17.5, "298 K": 20.9, "600 K": 23.8, "1000 K": 24.5}, "isochoric_specific_heat_at_298_K_J_per_g_K": 0.528, "mean_on_site_force_constant_N_per_m": {"Mg": 103, "Cd": 95, "Si": 239, "P": 191}, "rms_displacement_along_one_axis_at_298_K_Å": {"Mg": 0.106, "Cd": 0.108, "Si": 0.082, "P": 0.087}, "rms_displacement_along_one_axis_at_0_K_Å": {"Mg": 0.06, "Cd": 0.044, "Si": 0.048, "P": 0.049}, "rms_displacement_by_axis_at_298_K_Å": {"Mg": {"c": 0.116, "perpendicular to c": 0.1}, "Cd": {"c": 0.115, "perpendicular to c": 0.104}, "Si": {"c": 0.081, "perpendicular to c": 0.082}, "P": {"c": 0.091, "perpendicular to c": 0.085}}}, "ground_state": {"method": "r²SCAN", "program": "dft", "energy_above_hull_meV_per_atom": 0, "magnetic_order": "none"}, "notes_on_the_results": {"notes": ["The zone's boundary is listed only where a wave doubles the cell. The softest mode there has 79% of its kinetic energy on Cd and 16% on P, and moves the atoms mostly along c. Cd moves furthest."]}, "run_times": {"this_property": ["r²SCAN single point, 15 runs (8 atoms, 128 k-points): 13 to 24 s each on 4 vCPUs (AMD EPYC), summing to 4.8 min.", "r²SCAN single point, 44 runs (16 atoms, 64 k-points): 7 to 14 s each on 16 vCPUs (AMD EPYC), summing to 7.6 min.", "r²SCAN DFPT permittivity and Born charges with their ground state (8 atoms, 5×5×5 k-mesh, further k-points of its own for the field's response): 16 s on 16 vCPUs (AMD EPYC).", "phonopy, phonon spectrum and thermal properties from given force constants (8 atoms): 3 s on 4 vCPUs (AMD EPYC).", "phonopy, phonon density of states from given force constants (8 atoms): 2 s on 4 vCPUs (AMD EPYC).", "phonopy, phonon dispersion from given force constants (8 atoms): 2 s on 4 vCPUs (AMD EPYC).", "Together these used 2.4 vCPU-hours."]}}